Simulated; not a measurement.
{"fragment": "SiH3N(CH3)2", "formula": "SiC2H9N", "covered_by": "C6H6*, 3 in the cell, or 1.8 a nm²", "abbreviations": {"C6H6": "benzene, C6H6"}, "face": "tetragonal MoSi₂(112)", "about": "Part of a network of reactions for the thermal atomic layer deposition of MoSi2 on itself. The slab was cut from the crystal at rev-vdW-DF2's lattice (a = 3.215, c = 7.867 Å), and is 8.3 Å thick, with its lowest 57% of atoms held and Si outermost. In rev-vdW-DF2 it had the lowest surface energy of 19 endings of 9 low-index faces that aren't polar, each in its smallest cell, at chemical potentials midway between those of the film's equilibria with its two neighbouring solids. In rev-vdW-DF2's tests of this slab with Cl, CO and an adatom, a finer k-mesh than the energies' moved an energy of adsorption by up to 0.02 eV (1.8%), a wider cell (where the site was the same) by 0.03 eV (2.3%), and more held layers by 0.09 eV (7.4%), where the percentages are of those energies' mean size. Its outer atoms shift off their symmetric places, in patterns that lie within 0.02 eV a cell of one another. The film is taken to be this form of the crystal, though it may grow in another, or be amorphous.", "method": "Plane-wave PAW DFT in our DFT code. rev-vdW-DF2 made the structures and vibrations, from starts that learned potentials proposed, and r²SCAN+rVV10, optB88-vdW and RPBE are single points on those structures. optB88-vdW is close kin to rev-vdW-DF2, so their agreement shows little. RPBE has no dispersion, so it binds large fragments too weakly, to the slab and to each other. A star marks what is adsorbed. Energies are electronic, with no zero-point energy unless they say so. PET-MAD ran with D3 dispersion. The slab is Mo32Si80, with its lowest 64 atoms held, in a cell of 1.65 nm² by 25 Å, with a dipole correction. Its k-mesh is 2×2 shifted for structures and 2×2 shifted for energies, which are extrapolated from a Gaussian smearing of 0.2 eV. Each energy had a search for lower electronic states. rev-vdW-DF2's also tested for a magnet, and the other methods have spin only where it found one. In a bond or a structure the slab's atoms are marked (s) and the layer's (l), and z is from the slab's highest atom under the layer alone. Atoms count as bonded within 1.22 times the sum of their covalent radii plus 0.1 Å, and hollows of different stacking aren't told apart. Wavenumbers are with the slab held still, so by the reduced mass the stretch of a bond to one of its atoms is too low, by up to about half where that atom is much the lighter. The layer is held still too, so the stretch of a heavy atom's bond to one of its light atoms can be several times too low. The layer's copies are spectators, and whatever the equation names is added to them. Every structure has that same count, which stay whole on the slab but are arranged anew, and its energy is taken against the layer alone, as its own search arranged it, which needn't be the lowest way. What is added can squeeze the spectators into the rest of a small cell, which can cost more than on a wide face at this coverage. Only a metal atom that is added, bare or in a complex, may bond to spectators, and not if one of its ligands is their like. Any other bond to one counts as another species, and so as another step. Whether such a layer would form, or last at a process's temperature, isn't tested here.", "the_layer_alone_in_rev-vdW-DF2": {"copies_by_their_bonds": {"C to 1 Si (×2)": 3}}, "known_errors": ["Against 9 binding energies of H, O and small molecules on Ru, Rh and Ir, derived from measurements, the mean absolute error was 0.33 eV (29% of the mean size) in rev-vdW-DF2, 0.49 (43%) in r²SCAN+rVV10, 0.33 (29%) in optB88-vdW and 0.29 (25%) in RPBE. In rev-vdW-DF2, all of them were too strong. RPBE's error is mostly that of NH₃ and two alkanes, which it binds too weakly or not at all. In rev-vdW-DF2, 7 differences between them of over 0.2 eV (0.61 on average) were 25% off, and 100% had the right sign. So rev-vdW-DF2 missed our pass mark (0.2 eV and 25%, with differences under 50% off and 85% right in sign). Trends between faces are barely tested. No measured case had a halogen, a precursor or a large ligand, or was on Mo or a compound.", "That check is of clean faces. Among spectators only two values were checked, water's binding among O on Ru and CO's barrier to burning among O on Rh (with 0.44 of a layer, against the measured 0.5), and the mean absolute error was 0.18 eV (20% of the mean size) in rev-vdW-DF2, 0.33 (37%) in r²SCAN+rVV10, 0.18 (21%) in optB88-vdW and 0.27 (30%) in RPBE. These are too few for a pass.", "A lower arrangement may exist. A fragment that is no step's reactant has seldom had such a start.", "Of 161 random states and tops on covered faces, a search twice as long from another seed found one lower by over 0.1 eV for 29 (18%), by 1.12 eV at most, and only a higher one for 25. It found one for 1 of the 2 that had none.", "In 14 random cases with no spin in the narrower cells, VASP's r²SCAN+rVV10 gave the saddles' heights over their two ends within 0.008 eV of this program's on average (1.0% of their mean size), and 0.04 eV at worst."], "search": "The learned potential PET-MAD relaxed 112 starts, and then 64 changes to the lowest. The starts brought the free molecule down onto the layer or into a hole in it, or took its poses from the clean face, so a lower form may lie behind a barrier. Some were set aside, as a spectator rose out of contact with the slab (57 starts). Another learned potential relaxed the lowest again. DFT relaxed 4 of the proposed structures.", "reaction": "SiH3N(CH3)2(g) → SiH3N(CH3)2*", "its_energy_eV": {"covered": {"rev-vdW-DF2": -0.78, "r²SCAN+rVV10": -0.87, "optB88-vdW": -0.87, "RPBE": 0.61, "range": "1.48 eV, 189% of their mean size (0.09 eV without RPBE)", "signs": "differ, but only by RPBE's"}, "clean": {"rev-vdW-DF2": -1.28, "r²SCAN+rVV10": -1.38, "optB88-vdW": -1.3, "RPBE": -0.22}}, "rise_from_the_clean_face_eV": {"rev-vdW-DF2": 0.5, "r²SCAN+rVV10": 0.51, "optB88-vdW": 0.43, "RPBE": 0.83, "range": "0.40 eV, 70% of their mean size (0.08 eV without RPBE)", "signs": "agree"}, "in_rev-vdW-DF2": {"bonded": "N to 1 Si", "bonded_on_the_clean_face": "N to 1 Si", "bonds_to_the_slab_Å": {"N5–Si(s)": [2.07]}, "own_bonds_Å": {"C1–N5": 1.49, "N5–C6": 1.5, "N5–Si10": 1.83, "Si10–H11": 1.49, "Si10–H12": 1.5, "Si10–H13": 1.48}, "bader_charge_e": -0.04, "bader_charges_e": {"C1": 0.26, "N5": -1.48, "C6": 0.25, "Si10": 2.7}, "work_function_eV": {"the_layer_alone": 4.27, "with_it": 3.85}, "wavenumbers_cm-1": "74 76 122 137 198 207 221 269 285 333 364 415 585 630 662 864 884 893 913 989 1074 1093 1147 1206 1381 1406 1419 1431 1437 1452 2139 2194 2223 2919 2933 3001 3005 3018 3058", "to_the_nearest_spectators_Å": ["H4–H(l) 1.85", "H2–H(l) 1.98", "H4–H(l) 3.07"], "structure_Å": "C1 0.00 0.00 2.51; H2 -0.16 -0.95 1.97; H3 -0.19 -0.14 3.59; H4 1.04 0.30 2.35; N5 -0.92 1.03 1.94; C6 -2.34 0.67 2.26; H7 -3.01 1.41 1.82; H8 -2.57 -0.31 1.81; H9 -2.48 0.63 3.35; Si10 -0.63 2.71 2.61; H11 -1.91 3.45 2.49; H12 -0.30 2.47 4.05; H13 0.49 3.38 1.91; Si(s) -0.72 0.88 -0.12; H(l) 2.05 1.83 2.60; H(l) -1.68 -2.00 2.67; H(l) 2.56 -2.36 2.52"}, "notes": ["Some of the clean face's values are from a cell of another width."], "doubts": ["Some of these results are doubtful; see the notes after them."], "notes_on_the_results": {"doubts": ["In rev-vdW-DF2 1 of 4 starts of SiH3N(CH3)2* didn't stay as they were. The lowest of those bonded to a spectator, or changed or pushed off one, 0.16 eV below the given state, which may be short-lived."]}, "run_times": ["a search for a fragment's layers with the learned potential PET-MAD (172 atoms): 1,796 s on 16 vCPUs (AMD EPYC).", "anneals by molecular dynamics, and relaxations with a learned potential, and not DFT (148 atoms): 67 s on one shared H100.", "relaxations with a learned potential, and not DFT, 2 runs (148 to 161 atoms): 2 to 3 s each on one shared H100.", "rev-vdW-DF2 relaxation of a slab in our DFT code, 8 runs (148 to 161 atoms): 180 to 809 s each on 16 vCPUs (AMD EPYC, Intel Xeon).", "rev-vdW-DF2 single point on a slab in our DFT code, with a search for lower electronic states, 3 runs (148 to 161 atoms): 31 to 280 s each on 16 vCPUs (AMD EPYC).", "a search for a fragment's poses with the learned potential PET-MAD (125 atoms): 929 s on 16 vCPUs (AMD EPYC).", "a search for a fragment's poses among spectators with the learned potential PET-MAD (161 atoms): 1,442 s on 16 vCPUs (AMD EPYC).", "r²SCAN+rVV10 single point on a slab in our DFT code, with a search for lower electronic states, 2 runs (148 to 161 atoms): 110 to 321 s each on 16 vCPUs (AMD EPYC, Intel Xeon).", "optB88-vdW single point on a slab in our DFT code, with a search for lower electronic states, 2 runs (148 to 161 atoms): 46 to 101 s each on 16 vCPUs (AMD EPYC).", "RPBE single point on a slab in our DFT code, with a search for lower electronic states, 2 runs (148 to 161 atoms): 46 s each on 16 vCPUs (AMD EPYC).", "rev-vdW-DF2 force constants of an adsorbate by finite differences in our DFT code, 3 runs (161 atoms): 433 to 883 s each on 16 vCPUs (AMD EPYC)."]}